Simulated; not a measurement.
{"formula": "TiCoRuAl", "space_group": "F-43m", "property": "dielectric response", "method": {"name": "r²SCAN perturbation theory, at 0 K", "program": "dft", "known_error": "In our tests against measurements, in r²SCAN, electronic permittivities were typically 5% off (81 crystals)."}, "notes": ["The remaining notes are on the crystal's structure and ground state.", "In an intermetallic compound, boride, carbide or silicide of a transition metal, the gap in r²SCAN can be too wide as well as too narrow."], "caution": "Some of these results are doubtful; see the notes after them.", "values": {"static_permittivity": null, "electronic_permittivity": null, "ionic_permittivity": null, "refractive_index": null, "principal_refractive_indices": null, "birefringence": null, "reflectance_below_the_gap": null, "electronic_polarisability_Å3_per_formula_unit": null, "static_permittivity_tensor": null, "electronic_permittivity_tensor": null, "born_charges_e": null, "infrared_active_frequencies_cm-1": null, "permittivity_that_each_adds": null, "other_optical_frequencies_cm-1": null, "highest_polar_longitudinal_frequency_cm-1": null}, "structure": {"cell": {"a": 5.917}, "sites": [["Ti", "4a", 0, 0, 0], ["Co", "4c", 0.25, 0.25, 0.25], ["Ru", "4d", 0.75, 0.75, 0.75], ["Al", "4b", 0.5, 0.5, 0.5]], "relaxed_in": "r²SCAN", "starting_structure": "a calculated one, made by putting other elements into a structure from the Materials Project or the Crystallography Open Database and relaxing it with the learned potential PET-OMat"}, "ground_state": {"method": "r²SCAN", "program": "dft", "energy_above_hull_meV_per_atom": 0, "magnetic_order": "none"}, "notes_on_the_results": {"notes": ["The k-mesh may be coarse for the vibrations. It wasn't refined further, since a small error in their forces would change the static permittivity by under 4%.", "The numbers that follow are only as calculated, and are too unsure to count as results. In r²SCAN the least direct gap is only 0.16 eV, under our limit of 0.3 eV, below which the response to a field may not be converged.", "Electronic permittivity ε∞, with the ions held: 51.89. Well below the gap and above the vibrations, the mean gives a refractive index of 7.203. The least direct gap is only 0.16 eV in r²SCAN, whose gaps are usually too narrow, so the electronic permittivity and the figures that grow with it may be too large. In our tests r²SCAN's ε∞ was 7% above measurement in GaAs, but 29% in Cu₂O, whose band edge has d states.", "Born charges in e, as means over directions: Ti +5.89, Co −4.43, Ru −4.40, Al +2.94.", "Static permittivity, with the ions free and the cell held: 71.5. Of the 19.6 that the ions add to the mean permittivity, 13.3 comes from the vibration at 274 cm⁻¹ (kinetic energy 63% Ti and 35% Ru) and 4.73 from that at 257 cm⁻¹ (73% Co and 19% Ru). The polar vibrations' mean frequency, weighted by what each adds and taken over inverse squares, is 273 cm⁻¹.", "Optical vibrations at Γ, without the longitudinal shift, in cm⁻¹: 257* (×3), 274* (×3), 343* (×3). Those marked * are infrared-active. The lowest optical vibration's kinetic energy is 73% Co and 19% Ru, and the highest one's 87% Al. With the field that a long polar wave brings, the highest frequency in any direction is 353 cm⁻¹, and that vibration's kinetic energy is 85% Al."]}, "run_times": {"this_property": ["r²SCAN DFPT Γ-point phonons, permittivity and Born charges with their ground state (4 atoms, 9×9×9 k-mesh, 33×33×33 k-mesh for the density and further k-points of its own for the field's response): 86 s on 4 vCPUs (AMD EPYC)."]}}